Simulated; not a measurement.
{"formula": "Ba3Ir4Sn4", "space_group": "I-43m", "property": "orbital make-up of the electronic states", "method": {"name": "r²SCAN, with Löwdin's projections of the states", "program": "our DFT code", "known_error": "In our tests on 61 crystals, our DFT code and VASP agreed within 0.05 eV on a centre and 1 point on a share nine times in ten, but another choice of orbitals often changes a share by 10 to 60% of itself, and typically moves a centre by 0.1 eV, or by 0.3 for an early metal's d and 0.7 for a metal's p."}, "notes": ["Our DFT code projects the states on free atoms' orbitals, made orthogonal by Löwdin's method, and our own script averages over energy, so counts and shares are approximate.", "A shell's centre is the mean energy of the middle 80% of its filled states, over all its element's atoms, and its marks are the means around their 10% and 90% points. Its count includes its share of the bonds, so a formally empty shell has one too.", "Energies are from the Fermi level, and states are counted down to −12 eV, or −17 for Ba 5p, Sn 5s and Sn 5p. A shell may have gaps between its marks, so its centre is a mean and needn't be a level. Weight in a distant band can pull a mark far out, and the centre too.", "Densities of states are of both spins, and are converged to about 5%, except beside narrow peaks and in dips. Those at the Fermi level are averaged over about 0.1 eV, so beside a steep edge they take in its tail.", "The rest of the states lies in shells that aren't named, such as most elements' outer s, or in no orbital, as between the atoms. Most metals' empty p shells aren't projected on, so their neighbours' counts and shares take in part of that weight.", "The empty d shell of Ba is projected on for the shares, and not for the counts.", "The d shell of Ba is wide enough to take in part of the neighbours' states, so its weight at the Fermi level can be too high.", "These states are calculated without spin–orbit coupling, which would split Ba 5p, Ir 5d and Sn 5p."], "structure": {"cell": {"a": 8.247}, "sites": [["Ba", "6b", 0, 0.5, 0.5], ["Ir", "8c", 0.1222, 0.1222, 0.1222], ["Sn", "8c", 0.3069, 0.3069, 0.3069]], "relaxed_in": "r²SCAN", "starting_structure": "a calculated one, made by putting other elements into a structure from the Materials Project or the Crystallography Open Database and relaxing it with the learned potential PET-OMat"}, "values": {"filled_shells": {"Ba 5p": {"electrons_per_atom": 5.9, "centre_eV": -13.6, "lower_mark_eV": -13.9, "upper_mark_eV": -12.8}, "Ir 5d": {"electrons_per_atom": 8.2, "centre_eV": -2.48, "lower_mark_eV": -4.6, "upper_mark_eV": -0.9}, "Sn 5s": {"electrons_per_atom": 1.6, "centre_eV": -7.57, "lower_mark_eV": -9.0, "upper_mark_eV": -3.3}, "Sn 5p": {"electrons_per_atom": 3.1, "centre_eV": -2.69, "lower_mark_eV": -5.9, "upper_mark_eV": -0.5}}, "states_at_the_fermi_level_per_eV_per_atom": 0.64, "mean_states_per_eV_per_atom_in_ranges_from_the_fermi_level": {"−1.5 to 0 eV": 0.76, "−0.3 to 0 eV": 0.72, "0 to 0.3 eV": 0.38, "0 to 1.5 eV": 0.42}, "shares_at_the_fermi_level_percent": {"Ir 5d": 40, "Sn 5p": 25, "Ba 5d": 22, "Sn 5s": 4, "the rest": 9}, "states_at_the_fermi_level_per_eV_per_atom_of_its_element": {"Ba 5d": 0.51, "Ir 5d": 0.71, "Sn 5s": 0.067, "Sn 5p": 0.45}}, "ground_state": {"method": "r²SCAN", "program": "our DFT code", "energy_above_hull_meV_per_atom": 0, "magnetic_order": "none"}, "notes_on_the_results": {"notes": ["Within 1.5 eV of the Fermi level the density of states, per eV and atom and averaged over about 0.1 eV, is highest (1.81) at −1.45 eV. It stays above half of that from −2.08 to −1.27 eV, which reaches beyond those 1.5 eV. Within 1.5 eV of the Fermi level it is lowest (0.008) at +0.85 eV."]}, "run_times": {"this_property": ["Our DFT code, r²SCAN single point with density of states, 2 runs (11 atoms, 6×6×6 k-mesh, 11×11×11 k-mesh for the density of states): 22 to 24 s each on 16 vCPUs (AMD EPYC).", "Of these, the runs added for the analysis of the shells (methods run: r²SCAN) used 5.9 vCPU-minutes.", "Of these, the runs added for the analysis of the Fermi level (methods run: r²SCAN) used 6.4 vCPU-minutes.", "A calculation may also rest on runs that weren't added for it."]}}